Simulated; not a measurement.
{"formula": "GaAlTe3", "space_group": "Cc", "property": "surface energy and band edges", "of": {"face": "(1 1 0)", "terminations": ["Te, with Ga at 0.74 Å beneath it as cut", "Te, with Te at 1.00 Å and Ga at 1.40 Å beneath it as cut"]}, "method": {"name": "r²SCAN+rVV10 on a slab, with HSE06 for the band edges that are marked so", "program": "dft", "known_error": "We haven't tested such a face's values against measurement."}, "notes": ["The surface stress is rough: in our test on one face of a metal, it went from 0.8 to 1.9 N/m with the mesh and the thickness.", "The cut breaks 3.8 Ga–Te (2.57 to 2.68 Å) bonds per nm², for the two new faces together.", "The slab's two sides differ, so its energy and stress are their means, and any pair of numbers is in the order of the terminations.", "The slab is bare and stoichiometric. A learned potential (PET-OMat) chose its cut and starting positions, from which r²SCAN+rVV10 relaxed it, with its middle held. A reconstruction may have been missed.", "The remaining notes are on the crystal's structure and ground state.", "Without spin–orbit coupling, a narrow gap in r²SCAN+rVV10 of a compound of Sb, Te, Hg or Tl can be too wide as well as too narrow.", "With spin–orbit coupling a gap in r²SCAN+rVV10 is usually too narrow, so it needn't be nearer the real one than the gap without."], "caution": "Some of these results are doubtful; see the notes after them.", "values": {"mean_surface_energy_J_per_m2": 0.61, "ionisation_energy_eV": null, "electron_affinity_eV": null, "mean_tensile_surface_stress_averaged_over_directions_N_per_m": 0.2, "outer_atoms_move_out_from_slab_middle_A": [{"Te": 0.14}, {"Te": 0.04}]}, "structure": {"cell": {"a": 7.243, "b": 12.686, "c": 7.218, "beta": 108.55}, "sites": [["Ga", "4a", 0, 0.2505, 0], ["Al", "4a", 0.0284, 0.0866, 0.5042], ["Te", "4a", 0.3623, 0.4225, 0.6183], ["Te", "4a", 0.3894, 0.2375, 0.1119], ["Te", "4a", 0.3994, 0.083, 0.6456]], "relaxed_in": "r²SCAN+rVV10", "starting_structure": "a calculated one, made by putting other elements into a structure from the Materials Project or the Crystallography Open Database and relaxing it with the learned potential PET-OMat", "slab": {"atoms": 40, "thickness_A": 24.2, "surface_cell": {"a": 7.22, "b": 7.3, "gamma": 99.1}}}, "ground_state": {"method": "r²SCAN+rVV10", "program": "dft", "energy_above_hull_meV_per_atom": 2, "magnetic_order": "none"}, "notes_on_the_results": {"notes": ["Once relaxed, the slab seems to have an electric field inside, which tilts its levels from one face to the other. So its levels are unreliable, and aren't given as values.", "The slab has no gap, because its faces have states of their own or charge passes between them. Moments or a larger reconstruction could open a gap and lower the energy.", "The values leave out spin–orbit coupling, which takes the crystal's gap from 0.99 to 0.84 eV, and can move both band edges.", "Another cut of this face gives 0.55 J/m², as the mean of its two sides."]}, "run_times": {"this_property": ["The learned potential PET-OMat, first guess at the structure, which DFT may not use (10 atoms): 8 s on 4 vCPUs (Intel Xeon).", "The learned potential PET-OMat, screening and relaxations of candidate slabs, 4 runs (at most 128 atoms): from 76 s (1 face) to 3.8 min (14 faces) on 16 vCPUs, summing to 8.3 min.", "r²SCAN+rVV10 relaxation in a fixed cell (20 atoms, 9 k-points, cell with vacuum, 6 steps): 49 s on 4 vCPUs (AMD EPYC 9R45).", "r²SCAN+rVV10 single point, 2 runs: 10 s (10 atoms, 36 k-points) and 21 s (20 atoms, 9 k-points, cell with vacuum) on 4 vCPUs (AMD EPYC 9R45).", "r²SCAN+rVV10 single point (10 atoms, 704 k-points): 36 s on 16 vCPUs (AMD EPYC).", "r²SCAN+rVV10 relaxation in a fixed cell, 7 runs (cell with vacuum): from 40 s (30 atoms, 9 k-points, 6 steps) to 3.5 min (30 atoms, 25 k-points, 9 steps) on 16 vCPUs (Intel Xeon), summing to 15 min.", "r²SCAN+rVV10 single point, 25 runs: from 12 s (20 atoms, 24 k-points) to 12 min (100 atoms, 24 k-points, cell with vacuum) on 16 vCPUs (Intel Xeon), summing to 59 min.", "r²SCAN+rVV10 single point, 5 runs: from 20 s (10 atoms, 36 k-points) to 56 s (10 atoms, 96 k-points) on 4 vCPUs (Intel Xeon), summing to 2.5 min.", "r²SCAN+rVV10 single point with band energies (30 atoms, 16 k-points, bands at 20 k-points, cell with vacuum): 57 s on 16 vCPUs (Intel Xeon).", "r²SCAN+rVV10 single point with band energies, 2 runs (10 atoms, bands at 1 k-point): 7 s (3×3×3 k-mesh) and 28 s (60 k-points) on 4 vCPUs (Intel Xeon).", "HSE06 single point with band energies (10 atoms, 60 k-points, bands at 4 k-points): 54 s on 16 vCPUs (Intel Xeon).", "HSE06 single point, 3 runs (9 k-points, cell with vacuum): from 1.7 min (20 atoms) to 4.2 min (30 atoms) on 16 vCPUs (Intel Xeon), summing to 8.1 min.", "Together these used 25 vCPU-hours.", "These runs were for 7 cuts of its faces together."]}}